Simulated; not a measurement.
{"formula": "Sr2Mg3Au4Al", "space_group": "P-4m2", "property": "relaxed structure and formation energy", "method": {"name": "r²SCAN", "program": "our DFT code", "known_error": "On alloys and other crystals with few anions or none in our tests, it missed measured formation enthalpies by 0.05 eV per atom and volumes by 1.5% on average. Its competing phases and elements may have used any of our builds. Put on one zero, their energies agreed within 0.13 meV per atom in nine of ten, but about one magnetic run in fifty ended in another state."}, "notes": ["A learned potential took the relaxation's first steps, and DFT finished it. No distortion of lower symmetry was looked for, except any that an order of spins or orbitals brings, so the crystal may be unstable against one.", "The values with spin–orbit coupling rest on a further run, with no atom moved. All the others leave it out. In our tests on six compounds, our DFT code and VASP differed by 0.01 eV per atom on average in the coupling's effect on the formation energy.", "The hull is built from a list of measured and predicted phases of these elements, in the same method. Most of those were relaxed by a learned potential and then loosely by DFT, which in a few left the potential's cell as it was.", "In our tests the cohesive energies of 22 transition metals missed by 0.4 eV per atom on average, and a compound carries its elements' errors in proportion.", "The states at the Fermi level are averaged over about 0.1 eV.", "A label such as Mg1 counts that element's sites, in the structure's order.", "The formation energy is relative to fcc Sr (ferromagnetic in r²SCAN, unlike the real metal; the moments lower that metal by about 8 meV per Sr atom), hcp Mg, fcc Au and fcc Al.", "Our list of phases has no other structure of this formula, so none was compared."], "structure": {"cell": {"a": 4.773, "c": 10.166}, "sites": [["Sr", "2g", 0, 0.5, 0.2581], ["Mg", "1a", 0, 0, 0], ["Mg", "2g", 0, 0.5, 0.6232], ["Au", "1c", 0.5, 0.5, 0.5], ["Au", "1d", 0, 0, 0.5], ["Au", "2g", 0, 0.5, 0.8841], ["Al", "1b", 0.5, 0.5, 0]], "relaxed_in": "r²SCAN", "before_relaxation": {"source": "a calculated one from the Alexandria database", "space_group": "P-4m2", "cell": {"a": 4.811, "c": 10.26}, "sites": [["Sr", "2g", 0, 0.5, 0.2589], ["Mg", "1a", 0, 0, 0], ["Mg", "2g", 0, 0.5, 0.6234], ["Au", "1c", 0.5, 0.5, 0.5], ["Au", "1d", 0, 0, 0.5], ["Au", "2g", 0, 0.5, 0.8839], ["Al", "1b", 0.5, 0.5, 0]]}}, "values": {"formation_energy_eV_per_atom": -0.626, "energy_above_hull_meV_per_atom": 47, "cohesive_energy_eV_per_atom": 3.23, "band_gap_eV": 0.0, "states_at_fermi_level_per_eV_per_atom": 0.43, "unenhanced_sommerfeld_coefficient_mJ_per_K2_per_mol_of_atoms": 1.01, "density_g_per_cm3": 7.62, "volume_Å3_per_atom": 23.16, "magnetic_order": "none", "formation_energy_with_spin_orbit_eV_per_atom": -0.641, "band_gap_with_spin_orbit_eV": 0.0, "states_at_fermi_level_with_spin_orbit_per_eV_per_atom": 0.42, "dimensions_of_bonding": 3, "is_polar": false, "nearest_neighbours_Å": {"Mg–Au": 2.65, "Au–Al": 2.66, "Sr–Au": 3.43}, "neighbours": {"Sr": "9 Au (4 at 3.43, 4 at 3.67 and 1 at 3.80 Å), 7 Mg (2 at 3.55, 4 at 3.58 and 1 at 3.71 Å) and 2 Al at 3.55 Å", "Mg1": "4 Au at 2.66 Å, 4 Al at 3.37 Å and 4 Sr at 3.55 Å", "Mg2": "5 Au (1 at 2.65 and 4 at 2.69 Å) and 5 Sr (4 at 3.58 and 1 at 3.71 Å)", "Au1 and Au2": "4 Mg at 2.69 Å, 4 Au at 3.37 Å and 4 Sr at 3.43 Å", "Au3": "3 Mg (1 at 2.65 and 2 at 2.66 Å), 2 Al at 2.66 Å and 5 Sr (4 at 3.67 and 1 at 3.80 Å)", "Al": "4 Au at 2.66 Å, 4 Mg at 3.37 Å and 4 Sr at 3.55 Å"}, "lowest_mixture_of_other_formulas": [{"formula": "SrMg2Au2", "space_group": "I4/mmm", "share_of_atoms": 0.75, "formation_energy_eV_per_atom": -0.664, "structure_is_from": "OQMD"}, {"formula": "SrAu2Al2", "space_group": "I4/mmm", "share_of_atoms": 0.25, "formation_energy_eV_per_atom": -0.701, "structure_is_from": "OQMD"}], "energy_above_that_mixture_meV_per_atom": 47}, "notes_on_the_results": {"notes": ["No lower state came from starting with parallel spins."]}, "run_times": {"relaxation_and_ground_state": ["The learned potential PET-MAD, first guess at the structure, which DFT may not use (10 atoms): 11 s on 4 vCPUs (Intel Xeon).", "Our DFT code, r²SCAN single point, 5 runs (10 atoms): from 15 s (144 k-points, light settings) to 36 s (144 k-points, spin-polarised, light settings) on 4 vCPUs (Intel Xeon), summing to 2.3 min.", "Our DFT code, r²SCAN relaxation (10 atoms, 192 k-points, 5 steps): 8 s on 16 vCPUs (AMD EPYC).", "Our DFT code, r²SCAN single point with band energies (10 atoms, 192 k-points, bands at 121 k-points): 10 s on 16 vCPUs (AMD EPYC).", "Our DFT code, r²SCAN single point with density of states (10 atoms, 72 k-points, 576-point k-mesh for the density of states): 35 s on 4 vCPUs (Intel Xeon).", "Our DFT code, r²SCAN+SOC single point with density of states (10 atoms, 72 k-points, 576-point k-mesh for the density of states): 19 s on 16 vCPUs (AMD EPYC).", "Together these used 22 vCPU-minutes."]}}